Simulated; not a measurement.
{"formula": "SrRh3Sb2", "space_group": "C2/m", "property": "plasma frequency and Fermi velocity", "method": {"name": "r²SCAN", "program": "The DFT code and BoltzTraP2 26.3.1", "known_error": "In our tests on 28 metals, its plasma frequencies missed the measured ones by 13% in the median and were mostly too high, most of all in the magnets Fe and FeSn, at 1.7 and 2.6 times the measured."}, "notes": ["BoltzTraP2 interpolated the bands from 1231 irreducible k-points. The sums over the Fermi surface are at 300 K, without spin–orbit coupling. The plasma frequency is Drude's, unscreened. All electrons are taken to have one mean free path λ, which isn't calculated. Correlations that make electrons heavier are left out."], "structure": {"cell": {"a": 17.252, "b": 4.23, "c": 10.403, "beta": 106.78}, "sites": [["Sr", "2a", 0, 0, 0], ["Sr", "4i", 0.1625, 0, 0.7059], ["Rh", "2d", 0, 0.5, 0.5], ["Rh", "4i", 0.045, 0, 0.3342], ["Rh", "4i", 0.214, 0, 0.3927], ["Rh", "4i", 0.3207, 0, 0.0353], ["Rh", "4i", 0.3773, 0, 0.7932], ["Sb", "4i", 0.1929, 0, 0.1261], ["Sb", "4i", 0.3596, 0, 0.5428], ["Sb", "4i", 0.4646, 0, 0.2235]], "relaxed_in": "r²SCAN", "starting_structure": "a calculated one from the Alexandria database"}, "values": {"plasma_frequency_eV": 2.23, "rms_fermi_velocity_1e5_m_per_s": 2.75, "resistivity_times_mean_free_path_1e-16_ohm_m2": 29.2, "lowest_plasma_frequency_eV": 1.33, "highest_plasma_frequency_eV": 2.97, "resistivity_times_mean_free_path_along_best_axis_1e-16_ohm_m2": 17.2, "resistivity_times_mean_free_path_along_worst_axis_1e-16_ohm_m2": 76.3}, "ground_state": {"method": "r²SCAN", "program": "dft", "energy_above_hull_meV_per_atom": 0, "magnetic_order": "none"}, "notes_on_the_results": {"notes": ["The plasma frequency is 2.97 eV along b, 2.09 along a and 1.33 normal to the ab plane, with a root mean square of 2.23.", "The resistivity times λ is 17.2 × 10⁻¹⁶ Ω m² along b, 31.7 along a and 76.3 normal to the ab plane, with a harmonic mean of 29.2."]}, "run_times": {"this_property": ["r²SCAN single point with band energies, 8 runs (18 atoms, 144 k-points): from 44 s (bands at 69 k-points) to 4.5 min (bands at 615 k-points) on 16 vCPUs, summing to 19 min.", "BoltzTraP2, band interpolation and Boltzmann transport, 4 runs (18 atoms, 8 bands): from 2 s (69 irreducible k-points) to 7 s (1,231 irreducible k-points) on 4 vCPUs (AMD EPYC), summing to 14 s.", "Together these used 5.0 vCPU-hours."]}}